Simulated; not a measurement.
{"formula": "ZrSnF6", "space_group": "P2/c", "property": "point defect", "of": {"defect": "In on Sn's site"}, "method": {"name": "r²SCAN+rVV10 supercell at one k-point, searched from several starting structures in PBEsol, corrected for its size, and set against HSE06's band edges", "program": "VASP 6.6.1, with our DFT code for the band edges and the permittivity, and pydefect 0.10.1 for the correction"}, "notes": ["Charges from +1 to −1 were calculated, in a supercell of 96 atoms whose images lie 10.3 Å apart. There, at one mean-value k-point, away from Γ, VASP relaxed nine defect structures with PBEsol, and then, with r²SCAN+rVV10, the best at each charge that the defect held. A relaxation stops, often at its first step in the second functional, once it is predicted to gain under 4 meV more in the first or 8 meV in the second, and that gain is counted. One that runs out of steps may have up to 50 meV left. The size correction (after Kumagai and Oba) uses a static permittivity of 10 to 26 by axis.", "Only the nearest neighbours are listed, so longer bonds may be left out.", "The remaining notes are on the crystal's structure and ground state.", "The gap of a halide in r²SCAN+rVV10 is typically 25 to 35% too narrow, by our tests."], "caution": "Some of these results are doubtful; see the notes after them.", "values": {"stable_charges": null, "transition_levels": null, "formation_energy_with_fermi_level_at_valence_band_top_eV": null, "formation_energy_with_fermi_level_in_mid_gap_eV": null}, "structure": {"cell": {"a": 6.614, "b": 5.128, "c": 7.319, "beta": 120.01}, "sites": [["Zr", "2e", 0, 0.02, 0.25], ["Sn", "2f", 0.5, 0.5294, 0.25], ["F", "4g", 0.1074, 0.1955, 0.0262], ["F", "4g", 0.2351, 0.3075, 0.4157], ["F", "4g", 0.3083, 0.1689, 0.8099]], "relaxed_in": "r²SCAN+rVV10", "starting_structure": "a measured one from the Crystallography Open Database"}, "ground_state": {"method": "r²SCAN+rVV10", "program": "our DFT code", "energy_above_hull_meV_per_atom": 0, "magnetic_order": "none"}, "notes_on_the_results": {"notes": ["The band edges are HSE06's, by our DFT code, 5.0 eV apart. Aligned by the mean electrostatic potential, HSE06's valence-band top lies 0.45 eV below r²SCAN+rVV10's, and its conduction-band bottom 0.35 eV above r²SCAN+rVV10's, whose gap is 4.23 eV with the supercell's settings. These values leave out spin–orbit coupling, which narrows the ground state's gap by 0.04 eV. Unless it is said below, a deep level stays put while those edges move, so its depth changes by that edge's shift.", "The defect's levels aren't settled, since at a charge of +1 a run didn't finish or didn't settle.", "The study goes on without counting those runs of the defect, so none of the numbers below is settled. As the Fermi level rises through the gap, the defect's charge goes from +1 to 0, then −1. (+1/0) lies 2.20 eV above the valence-band top and 2.83 eV below the conduction-band bottom. (0/−1) lies 2.42 eV above the valence-band top and 2.61 eV below the conduction-band bottom. A missing state could only deepen the acceptor level.", "At a charge of −1, it has 8 F at 2.45 to 2.82 Å, where Sn had 8 F at 2.18 to 2.85 Å. At a charge of 0, with one unpaired electron and 67% of the atoms' spin on one In, it has 4 F at 2.20 to 2.32 Å, where Sn had 4 F at 2.18 to 2.34 Å. At a charge of +1, it has 8 F at 2.14 to 2.36 Å, where Sn had 4 F at 2.18 to 2.34 Å.", "Formation energy, not settled: 1.00 eV with the Fermi level in mid-gap (−1.11 eV at the valence-band top and −1.51 eV at the conduction-band bottom), under the conditions of growth that favour the defect most, with chemical potentials, counted from the elements at 0 K, of −0.36 eV for In and 0.00 eV for Sn, in equilibrium with elemental Sn, solid SnF₂ from our own calculations and solid InZr₃F₁₅ from the Materials Project. Where the energy is below zero, the defect would form until it had moved the Fermi level.", "At a charge of 0 the defect can capture an electron from the conduction-band bottom, which frees 2.61 eV. Its luminescence isn't settled, since its levels aren't, so these numbers are only for information. The atoms then move, by 4.1 amu^½ Å in mass-weighted distance, and give 1.40 eV to phonons, so the emission peaks at 1.21 eV. Of that relaxation, 0.47 eV is the correction for the cell's size, mostly for the ions' polarisation beyond it. The motion and its forces are only those within the cell. By the forces that set off that motion, the phonons' mean energy is 50 meV, and so the Huang–Rhys factor is 28. That makes the band 0.62 eV wide at half its height in the cold, and 0.72 eV at 300 K. The two states' parabolas cross 0.26 eV up, which is the classical barrier to capture without light. Any error in HSE06's gap passes into these energies.", "At a charge of +1 at least one starting structure didn't settle, or rearranged the whole cell, and is left out.", "The remaining notes are on the crystal's structure and ground state.", "Only estimates put some other structures of this formula higher, so one may still be lower. They rest partly on a stored DFT result in our DFT code's r²SCAN, shifted by a fit to the scale of our DFT code's r²SCAN+rVV10, and partly on a structure that a learned potential relaxed, and DFT didn't."], "on_the_method": {"known_error": "Twenty donors' levels were 0.15 eV from measured ones on average, but the seven deeper than 0.1 eV were 0.4 off and the worst 1.4; formation energies were 0.5 eV off for Schottky and Frenkel pairs, nearly all in halides, and a like calculation of neutral oxygen vacancies was 0.8 eV off."}}, "run_times": {"this_property": ["Our DFT code, r²SCAN single point (16 atoms, 48 k-points): 8 s on 4 vCPUs (AMD EPYC).", "Our DFT code, r²SCAN single point (16 atoms, 180 k-points): 6 s on 16 vCPUs (AMD EPYC).", "Our DFT code, r²SCAN single point with band energies (16 atoms, 48 k-points, bands at 103 k-points): 12 s on 16 vCPUs (Intel Xeon).", "Our DFT code, r²SCAN single point with band energies, 2 runs (16 atoms, 48 k-points): 11 s (bands at 18 k-points) and 12 s (bands at 33 k-points) on 4 vCPUs (AMD EPYC).", "Our DFT code, HSE06 single point with band energies (16 atoms, 30 k-points, bands at 2 k-points): 53 s on 16 vCPUs (AMD EPYC).", "Our DFT code, r²SCAN single point with band energies (16 atoms, 96 k-points, bands at 4 k-points): 9 s on 4 vCPUs (AMD EPYC).", "Our DFT code, r²SCAN DFPT Γ-point phonons, permittivity and Born charges with their ground state (16 atoms, 48 k-points, further k-points of its own for the field's response): 30 s on 16 vCPUs (AMD EPYC).", "pydefect, finite-size charge corrections, 9 runs: 2 s each on 4 vCPUs (Intel Xeon), summing to 18 s.", "Its runs, timed or not, include those on the perfect crystal, and any on an element, but not those behind its hull of competing phases."]}}